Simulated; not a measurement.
{"formula": "K2HfBr5Cl", "space_group": "I4mm", "property": "electric field gradients and quadrupole couplings", "method": {"name": "r²SCAN+rVV10", "program": "dft", "known_error": "In our tests on 74 crystals, 83 quadrupole couplings of various elements lay typically 10% from the measured ones, and within 25% four times in five, though small ones can be far off."}, "notes": ["The gradients are for atoms at rest. Vzz is the tensor's principal value of largest size. A coupling is the size of eQVzz/h, for the isotope's tabulated quadrupole moment Q (Stone, IAEA, INDC(NDS)-0833, 2021). A site's number counts its element's sites in the structure's order.", "Spin–orbit coupling is left out, which can move the gradients at and beside Hf. In our tests it moved some heavy elements' by next to nothing, and Bi's in Bi₂Se₃ by over half.", "The remaining notes are on the crystal's structure and ground state.", "The gap of a halide in r²SCAN+rVV10 is typically 25 to 35% too narrow, by our tests.", "With spin–orbit coupling a gap in r²SCAN+rVV10 is usually too narrow, so it needn't be nearer the real one than the gap without."], "structure": {"cell": {"a": 7.416, "c": 10.2}, "sites": [["K", "4b", 0, 0.5, 0], ["Hf", "2a", 0, 0, 0.2524], ["Br", "2a", 0, 0, -0.0022], ["Br", "8c", 0.2485, 0.2485, 0.249], ["Cl", "2a", 0, 0, 0.4903]], "relaxed_in": "r²SCAN+rVV10", "starting_structure": "a calculated one from the Alexandria database"}, "values": {"sites": {"K": {"Vzz_1e21_V_per_m2": 0.21, "asymmetry": 0.14, "isotope": "39K", "quadrupole_coupling_size_MHz": 0.302, "highest_NQR_line_MHz": 0.151}, "Hf": {"Vzz_1e21_V_per_m2": -7.01, "asymmetry": 0.0, "isotope": "177Hf", "quadrupole_coupling_size_MHz": 572, "highest_NQR_line_MHz": 122}, "Br1": {"Vzz_1e21_V_per_m2": 10.5, "asymmetry": 0.0, "isotope": "79Br", "quadrupole_coupling_size_MHz": 78.0, "highest_NQR_line_MHz": 39.0}, "Br2": {"Vzz_1e21_V_per_m2": 11.0, "asymmetry": 0.11, "isotope": "79Br", "quadrupole_coupling_size_MHz": 82.4, "highest_NQR_line_MHz": 41.3}, "Cl": {"Vzz_1e21_V_per_m2": 4.35, "asymmetry": 0.0, "Vzz_axis": "along c (towards a neighbouring Hf)", "isotope": "35Cl", "quadrupole_coupling_size_MHz": 8.59, "highest_NQR_line_MHz": 4.3}}}, "ground_state": {"method": "r²SCAN+rVV10", "program": "dft", "energy_above_hull_meV_per_atom": 18, "magnetic_order": "none"}, "notes_on_the_results": {"notes": ["By Löwdin's projections, Cl's p orbital along the axis of Vzz holds 1.76 electrons, and the two across it 1.86 each on average. These counts move charge from anions to cations, so they compare only between sites with like neighbours, and to about 0.03 electron. In our tests an imbalance of under 0.2 electron followed the gradient poorly."]}, "run_times": {"this_property": ["r²SCAN+rVV10 single point with electric field gradients (9 atoms, 5×5×5 k-mesh): 15 s on 4 vCPUs (Intel Xeon).", "r²SCAN+rVV10 single point (9 atoms, 5×5×5 k-mesh): 24 s on 4 vCPUs (Intel Xeon).", "Together these used 2.6 vCPU-minutes."]}}